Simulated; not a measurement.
{"formula": "AsTe", "space_group": "P-1", "property": "optical response and colour of a metal", "method": {"name": "r²SCAN+rVV10", "program": "dft", "known_error": "In our tests on 21 metals, its reflectance near 633 nm missed the measured one by 4 percentage points in the median, but by 19 to 28 in copper, TiN and AuAl₂, and in an earlier test by 38 in VN."}, "notes": ["The spectrum is that of independent particles, without local fields or spin–orbit coupling. The free electrons' damping isn't calculated, but taken as 0.1 eV. The transitions between bands are smeared by 0.1 eV, and their lifetimes, which would smooth peaks and dips, are left out.", "A reflectance is a flat surface's at normal incidence, and the colour is that of its mirror reflection in daylight. They and ε are means over polarisations. The film is free-standing and has that mean ε, and the sunlight is AM1.5G. The sphere is far smaller than the wavelength, and a value for a range is a mean over photon energy.", "Local fields would change ε most for light polarised perpendicular to its chains."], "caution": "The crystal's structure or ground state is in some doubt; see the notes after the results.", "values": {"unscreened_plasma_energy_of_free_electrons_eV": null, "polarisation_of_plasmon_and_onset": "none, as they are those of the mean ε", "lowest_plasmon_eV": null, "interband_onset_eV": null, "reflectance_percent": {"450 nm": 43, "550 nm": 40, "633 nm": 43, "650 nm": 43}, "permittivity_at_633_nm": {"ε1": 15, "ε2": 14}, "interband_ε2": {"0.5 eV": 3.8, "0.75 eV": 3.7, "1 eV": 4.9, "1.25 eV": 7.1, "1.5 eV": 9.6, "2 eV": 15, "3 eV": 17, "5 eV": 8.7}, "colour_CIELAB": {"L*": 70, "a*": 3, "b*": -2, "C*": 4}, "sunlight_absorbed_by_an_opaque_piece_percent": 59, "daylight_through_a_10_nm_film_percent": 30, "width_of_hyperbolic_range_eV": 0.0, "absorption_of_a_small_sphere_in_water_um2_per_um3": {"400 to 700 nm": 8.2, "700 to 1350 nm": 2.4}, "mean_interband_ε2_from_800_to_2500_nm": 5.7}, "structure": {"cell": {"a": 4.704, "b": 4.575, "c": 6.031, "alpha": 90.27, "beta": 77.63, "gamma": 80.3}, "sites": [["As", "2i", 0.1588, 0.1824, 0.4236], ["Te", "2i", 0.382, 0.2123, 0.7872]], "relaxed_in": "r²SCAN+rVV10", "starting_structure": "a calculated one from the Alexandria database"}, "ground_state": {"method": "r²SCAN+rVV10", "program": "dft", "energy_above_hull_meV_per_atom": 85, "magnetic_order": "none"}, "notes_on_the_results": {"notes": ["In this method it is a semimetal, whose few free carriers depend on how the Fermi level is smeared. Their plasma energy comes out about 0.3 eV (0.4 at 38° from b, 0.3 at 40° from a and 0.2 at 22° from c), which is too rough to count as a value, and the plasmon gets none either.", "Up to 8 eV, the mean ε₂ of the transitions between bands has local peaks of 15 at 2.0 eV and 19 at 3.2 eV. It is already over 1 at 0.3 eV, the lowest energy that is looked at, so no onset is given.", "At 633 nm, by axis, ε is 9.1 + 9.2i at 30° from b, 16 + 15i at 48° from c and 20 + 19i at 29° from a. Depending on the polarisation, the reflectance runs from 34 to 50%, a contrast of 15 points by the unrounded values.", "The absorption of a small sphere of it in water has no strong, clear peak between 0.5 and 5 eV, but rises to 59 μm² per μm³ by 5 eV. The sphere's plasmon needs ε₁ near −3.5 and a small ε₂.", "From 5.26 eV to 8 eV, the highest that is looked at, ε₁ is negative for one polarisation and positive for another, and that is the widest of several such stretches. But to count as hyperbolic it has to be larger in size than ε₂ in both, and no such range is 0.05 eV wide. Within that stretch it comes nearest at 6.56 eV, where ε is −3.5 + 4.5i at 36° from c and 1.7 + 4.4i at 29° from b.", "The remaining notes are on the crystal's structure and ground state.", "Another structure of this formula, one built by analogy with a form of SbTe, in space group P-3m1, whose strongest bonds, judged by their lengths, form layers, lies 48 meV per atom below the crystal.", "The ground state's bands, in r²SCAN+rVV10, touch or overlap only slightly, and that functional can close a real gap."]}, "run_times": {"this_property": ["r²SCAN+rVV10 single point with independent-particle optics (4 atoms, 280 k-points, 140-point k-mesh for the optics, 66 bands, k·p interpolation between the k-points): 42 s on 4 vCPUs (AMD EPYC)."]}}